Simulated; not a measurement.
{"material": "CaRh2Ge2", "space_group": "I4/mmm (139)", "method": "Plane-wave PAW DFT in our DFT code, on a perfect, fully ordered crystal, which may really be disordered, or stable only at another pressure or temperature. The main method, r²SCAN, relaxed it at 0 K within its space group, and searched its primitive cell for a lower electronic or magnetic state. Its Fermi surface is in r²SCAN, PBEsol, LAK (the meta-GGA of Lebeda, Aschebrock and Kümmel), HSE06 and r²SCAN with spin–orbit coupling, all from that structure and any moments, with no further search. Spin–orbit coupling is left out unless it's named. The interpolated bands were cut into sheets at a row of energies, for a thermal mean at 295 K, and Chambers's formula was summed over the electrons' semiclassical orbits on them, without magnetic breakdown. Except in any section on phonons, the scattering isn't calculated. Every state is assumed to have either the same mean free path λ or the same relaxation time, whose size then cancels from the weak-field Hall coefficient.", "definitions": "The Hall tensor R is that of E = (R B) × J, and is negative for electrons. Its mean is a third of its trace. The Hall density is 1/|eR|, from that mean, and counts the carriers only for a single round pocket. ρλ is the resistivity times an equal path, and its mean is that of the mean conductivity. The Hall mobility is the size of the mean R over the mean resistivity, so in an anisotropic metal it mixes directions. It's left out where the anisotropy is extreme, or puts it above the mobility for every choice of axes. The ballistic conductance is per area of the named plane. x lies along a, y in the plane of a and b, and z at right angles to both.", "tests": "Our tests, as shares of a Hall tensor's largest component (or of 0.5e-10 m³/C, if that is more), for assumed scattering: in the main method, finer meshes and sheets moved about 4,000 metals' tensors at 0 K by a median 0.3%, about one in 100 by over 10%, and the worst by 56%. Our own sum over the triangles stands in for the orbits where the usual sheets failed, where ρλ differs over tenfold between directions, or where the tensors at 0 and 295 K lie very far apart. In PBEsol, VASP with BoltzTraP2 repeated 131 cells of up to 8 atoms within a median 2.5% for equal paths and 5% for equal times, though a tenth were over about 20% off, and the worst 73%. The finer settings moved the mean transverse magnetoresistance at 100 T nm by a median 0.3% of itself and up to 20%, where it's over 0.001%. HSE06's k-mesh is twice as coarse as the others', and neither it nor the phonons' meshes were tested.", "lab_check": "Our Hall coefficients missed their lab check, which was fixed beforehand for equal paths. In 15 nonmagnetic compounds at room temperature, two of them silicides and none an aluminide, the main method's differed from the measured ones by a median 59%, with one sign wrong, and 5 of 14 elements' signs were wrong too. For equal times the compounds' differed by 57%, with no sign wrong. With the phonons' own scattering they differed by 39%, with no sign wrong, in the 14 that gave a value. Most of the measurements are of films or were read off figures, and three doubtful ones were left out. Other studies of three of our worst misses, which we looked for only afterwards, differ from those used by up to tenfold and lie nearer to ours, so these figures may overstate our errors up to twofold.", "series": ["Crystals in I4/mmm with 2 Ge, 2 Rh and 1 X in the primitive cell: Hall coefficients", "Crystals in I4/mmm with 1 Ca, 2 Ge and 2 X in the primitive cell: Hall coefficients", "Crystals in I4/mmm with 1 Ca, 2 Rh and 2 X in the primitive cell: Hall coefficients"], "doubts": ["Some of these results are doubtful; see the notes after them."], "with_the_phonons'_scattering": "Its phonons weren't calculated, so its stability is unchecked too.", "Hall_coefficient_at_295_K_for_assumed_scattering_1e-10_m3_C": {"r²SCAN": {"equal_mean_free_paths": {"field along a": 2.49, "field along c": -5.02, "mean": -0.011}, "equal_relaxation_times": {"field along a": 4.03, "field along c": -0.542, "mean": 2.5}}, "PBEsol": {"equal_mean_free_paths": {"field along a": 2.28, "field along c": -6.53, "mean": -0.656}, "equal_relaxation_times": {"field along a": 3.99, "field along c": -0.978, "mean": 2.33}}, "LAK": {"equal_mean_free_paths": {"field along a": 2.41, "field along c": -3.54, "mean": 0.431}, "equal_relaxation_times": {"field along a": 3.94, "field along c": -0.242, "mean": 2.54}}, "HSE06": {"equal_mean_free_paths": {"field along a": 2.35, "field along c": -3.16, "mean": 0.513}, "equal_relaxation_times": {"field along a": 3.75, "field along c": -0.839, "mean": 2.22}}, "r²SCAN with spin–orbit coupling": {"equal_mean_free_paths": {"field along a": 2.56, "field along c": -5.45, "mean": -0.109}, "equal_relaxation_times": {"field along a": 4.11, "field along c": -0.694, "mean": 2.51}}}, "its_mean_for_equal_paths": {"sign": "The methods disagree on its sign.", "range_across_methods_1e-10_m3_C": 1.17, "as_percent_of_their_mean_size": 340.0, "equal_times_give_the_opposite_sign_in": ["PBEsol", "r²SCAN with spin–orbit coupling"]}, "from_that_mean": {"LAK": {"sign": "as of holes", "Hall_density_1e22_per_cm3": 14.5, "Hall_density_per_atom": 2.59, "Hall_mobility_for_each_nm_of_path_cm2_V_s": 0.234}, "HSE06": {"sign": "as of holes", "Hall_density_1e22_per_cm3": 12.2, "Hall_density_per_atom": 2.17, "Hall_mobility_for_each_nm_of_path_cm2_V_s": 0.276}}, "by_band_in_r²SCAN_for_equal_paths": {"about": "The bands near the Fermi level, upwards in energy, but for those with next to no part. Two that a screw axis sticks together on a face of the zone count as one.", "bands": [{"percent_of_the_conductivity": 52.6, "part_of_the_mean_Hall_coefficient_1e-10_m3_C": 2.45}, {"percent_of_the_conductivity": 47.4, "part_of_the_mean_Hall_coefficient_1e-10_m3_C": -2.46}]}, "magnetoresistance": {"about": "The rise of the resistivity in a field, in % and to no finer than 0.001, for equal paths. It depends only on the field times the path. A mean is over fields and currents along x, y and z. These values have no lab check.", "transverse_mean": {"r²SCAN": {"100 T nm": 0.5, "1000 T nm": 14.0}, "PBEsol": {"100 T nm": 0.63, "1000 T nm": 16.0}, "LAK": {"100 T nm": 0.41, "1000 T nm": 14.0}, "HSE06": {"100 T nm": 0.35, "1000 T nm": 13.0}, "r²SCAN with spin–orbit coupling": {"100 T nm": 0.49, "1000 T nm": 14.0}}, "longitudinal_mean": {"r²SCAN": {"100 T nm": 0.15, "1000 T nm": 6.3}, "PBEsol": {"100 T nm": 0.16, "1000 T nm": 6.6}, "LAK": {"100 T nm": 0.14, "1000 T nm": 6.3}, "HSE06": {"100 T nm": 0.14, "1000 T nm": 6.3}, "r²SCAN with spin–orbit coupling": {"100 T nm": 0.14, "1000 T nm": 6.3}}, "in_r²SCAN_at_100_T_nm": {"field along x": {"current along x": 0.15, "current along y": 0.3, "current along z": 0.62}, "field along y": {"current along x": 0.3, "current along y": 0.15, "current along z": 0.62}, "field along z": {"current along x": 0.59, "current along y": 0.59, "current along z": 0.15}}}, "Fermi_surface": {"r²SCAN": {"rho_lambda_1e-16_ohm_m2": {"along a": 21.6, "along c": 14.3, "mean": 18.5}, "mean_speed_1e5_m_s": 7.15, "ballistic_conductance_1e15_S_m2": {"(001)": 0.481, "(100)": 0.367, "(110)": 0.367, "(101)": 0.391, "(111)": 0.375}}, "PBEsol": {"rho_lambda_1e-16_ohm_m2": {"along a": 21.1, "along c": 13.9, "mean": 18.0}, "mean_speed_1e5_m_s": 6.66, "ballistic_conductance_1e15_S_m2": {"(001)": 0.492, "(100)": 0.376, "(110)": 0.376, "(101)": 0.399, "(111)": 0.384}}, "LAK": {"rho_lambda_1e-16_ohm_m2": {"along a": 21.6, "along c": 14.2, "mean": 18.4}, "mean_speed_1e5_m_s": 7.32, "ballistic_conductance_1e15_S_m2": {"(001)": 0.486, "(100)": 0.368, "(110)": 0.368, "(101)": 0.392, "(111)": 0.376}}, "HSE06": {"rho_lambda_1e-16_ohm_m2": {"along a": 22.4, "along c": 13.9, "mean": 18.6}, "mean_speed_1e5_m_s": 8.64, "ballistic_conductance_1e15_S_m2": {"(001)": 0.49, "(100)": 0.359, "(110)": 0.357, "(101)": 0.386, "(111)": 0.367}}, "r²SCAN with spin–orbit coupling": {"rho_lambda_1e-16_ohm_m2": {"along a": 21.6, "along c": 14.4, "mean": 18.5}, "mean_speed_1e5_m_s": 7.08, "ballistic_conductance_1e15_S_m2": {"(001)": 0.478, "(100)": 0.368, "(110)": 0.366, "(101)": 0.391, "(111)": 0.374}}}, "at_0_K": {"Hall_coefficient_1e-10_m3_C": {"r²SCAN": {"equal_mean_free_paths": {"field along a": 2.54, "field along c": -3.18, "mean": 0.636}, "equal_relaxation_times": {"field along a": 4.05, "field along c": -0.197, "mean": 2.64}}}, "largest_change_of_a_component_with_finer_meshes_and_sheets_in_r²SCAN": {"equal_mean_free_paths": {"1e-10_m3_C": 0.002, "percent_of_the_largest_component": 0.1}, "equal_relaxation_times": {"1e-10_m3_C": 0.004, "percent_of_the_largest_component": 0.1}}}, "copper_calculated_likewise": {"Hall_coefficient_at_295_K_1e-10_m3_C": {"with_the_phonons'_scattering": {"r²SCAN": -0.399, "PBEsol": -0.389, "RPBE": -0.477}, "equal_mean_free_paths": {"r²SCAN": -0.357, "PBEsol": -0.358, "LAK": -0.35, "HSE06": -0.375}, "equal_relaxation_times": {"r²SCAN": -0.452, "PBEsol": -0.453, "LAK": -0.444, "HSE06": -0.472}}, "transverse_magnetoresistance_at_100_T_nm_percent": {"r²SCAN": 0.027, "PBEsol": 0.027, "LAK": 0.027, "HSE06": 0.028}}, "structure_in_r²SCAN": {"conventional_cell": {"lengths_A": [4.142, 4.142, 10.4095], "angles_deg": [90.0, 90.0, 90.0]}, "primitive_vectors_A": [[-2.071, 2.071, 5.2047], [2.071, -2.071, 5.2047], [2.071, 2.071, -5.2047]], "fractional_sites": [["Ca", 0.0, 0.0, 0.0], ["Rh", 0.75, 0.25, 0.5], ["Rh", 0.25, 0.75, 0.5], ["Ge", 0.3734, 0.3734, 0.0], ["Ge", 0.6266, 0.6266, 0.0]]}, "notes_on_the_results": {"doubts": ["In HSE06 the program warned of a possible lower state, with a gap or unpaired spins, though true metals can get that warning too. None was searched for.", "The mean Hall coefficient's sign depends on the scattering: r²SCAN's for equal paths is the opposite of that for equal times, and so may be wrong.", "In r²SCAN its bands' parts of the mean Hall coefficient for equal paths nearly cancel, so unequal scattering could change even its sign."]}, "run_times": ["r²SCAN relaxation of the crystal, with a search for lower electronic states, in our DFT code (5 atoms): 194 s on 32 vCPUs (AMD EPYC).", "r²SCAN Fermi sheets at 295 K, with their orbits in a magnetic field, in our DFT code (5 atoms): 294 s on 16 vCPUs (Intel Xeon).", "r²SCAN Fermi sheets at 0 K, with their orbits in a magnetic field, in our DFT code, 2 runs (5 atoms): 15 to 40 s each on 16 vCPUs (AMD EPYC).", "PBEsol Fermi sheets at 295 K, with their orbits in a magnetic field, in our DFT code (5 atoms): 98 s on 16 vCPUs (Intel Xeon).", "LAK Fermi sheets at 295 K, with their orbits in a magnetic field, in our DFT code (5 atoms): 114 s on 16 vCPUs (Intel Xeon).", "HSE06 Fermi sheets at 295 K, with their orbits in a magnetic field, in our DFT code (5 atoms): 101 s on 16 vCPUs (AMD EPYC).", "r²SCAN with spin–orbit coupling Fermi sheets at 295 K, with their orbits in a magnetic field, in our DFT code (5 atoms): 130 s on 16 vCPUs (Intel Xeon)."]}